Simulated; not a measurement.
{"formula": "YSbAs2", "space_group": "Pm", "property": "Bader charges", "method": {"name": "r²SCAN+rVV10, with Bader's analysis of the density", "program": "our DFT code", "known_error": "In our tests on over 100 crystals, our DFT code's and VASP's mean charges of an element differed by 0.01 e in the median, and by about 0.3 e at most, in perchlorates, where our DFT code's match a calculation with all the electrons."}, "notes": ["Sites are numbered by element in the order of the structure's list, and are given only where an element's atoms differ by 0.05 e or more.", "A Bader charge is not an oxidation state: in a salt it's usually smaller, and in an alloy it also counts how the atoms share the space.", "Our own script averages the atoms' charges, and gives any maximum of the density on a bond between two like atoms of a non-metal or metalloid to those atoms.", "Electrons between the atoms, as in an electride, count as an atom's unless the density has a maximum there.", "The values leave out spin–orbit coupling."], "values": {"mean_charges_e": {"Y": 1.85, "Sb": 0.44, "As": -1.14}, "charges_of_unlike_sites_e": {"As1": -0.91, "As2": -1.38}, "mean_basin_volumes_Å3": {"Y": 16.0, "Sb": 25.5, "As": 30.0}}, "structure": {"cell": {"a": 4.19, "b": 4.089, "c": 5.928, "beta": 92.33}, "sites": [["Y", "1a", 0, 0, 0], ["Sb", "1b", 0.3947, 0.5, 0.5608], ["As", "1a", 0.9677, 0, 0.5072], ["As", "1b", 0.4931, 0.5, 0.0139]], "relaxed_in": "r²SCAN+rVV10", "starting_structure": "a calculated one from the Alexandria database"}, "ground_state": {"method": "r²SCAN+rVV10", "program": "our DFT code", "energy_above_hull_meV_per_atom": 73, "magnetic_order": "none"}, "run_times": {"this_property": ["Our DFT code, r²SCAN+rVV10 single point with Bader charges (4 atoms, 2,112 k-points): 26 s on 16 vCPUs (AMD EPYC)."]}}